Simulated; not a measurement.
{"formula": "TlPt(PO4)2", "space_group": "R-3", "property": "relaxed structure and formation energy", "method": {"name": "r²SCAN", "program": "dft", "known_error": "On oxides and halides in our tests, it missed measured formation enthalpies by 0.07 eV per atom and volumes by 1% on average. Its competing phases and elements may have used any of our builds. Put on one zero, their energies agreed within 0.13 meV per atom in nine of ten, but about one magnetic run in fifty ended in another state."}, "notes": ["The values with spin–orbit coupling rest on a further run, with no atom moved and the spins started along c. All the others leave it out.", "The hull is built from a list of measured and predicted phases of these elements, in the same method. Most of those were relaxed by a learned potential and then loosely by DFT, which in a few left the potential's cell as it was.", "In our tests the cohesive energies of 22 transition metals missed by 0.4 eV per atom on average, and a compound carries its elements' errors in proportion.", "Without spin–orbit coupling, which lowers free atoms of Tl, Pb, Bi and Po, the cohesive energy is too high.", "The states at the Fermi level are averaged over about 0.1 eV.", "A label such as O1 counts that element's sites, in the structure's order.", "The formation energy is relative to hcp Tl, fcc Pt, black P (measured enthalpies usually start from red P or else from white P, which lies higher) and O₂ molecules.", "Our list of phases has no other structure of this formula, so none was compared.", "Without a U, r²SCAN can turn an insulating oxide or halide with moments into a metal.", "r²SCAN can give a metal moments that are too large, or that the real one lacks, and can choose the wrong order."], "structure": {"cell": {"a": 4.728, "c": 24.111}, "sites": [["Tl", "3a", 0, 0, 0], ["Pt", "3b", 0, 0, 0.5], ["P", "6c", 0, 0, 0.2365], ["O", "6c", 0, 0, 0.2996], ["O", "18f", 0.0148, 0.3643, 0.8828]], "relaxed_in": "r²SCAN", "before_relaxation": {"source": "a calculated one from the Alexandria database", "space_group": "R-3", "cell": {"a": 4.834, "c": 25.859}, "sites": [["Tl", "3a", 0, 0, 0], ["Pt", "3b", 0, 0, 0.5], ["P", "6c", 0, 0, 0.2322], ["O", "6c", 0, 0, 0.2911], ["O", "18f", 0.017, 0.371, 0.8791]]}}, "values": {"formation_energy_eV_per_atom": -1.606, "energy_above_hull_meV_per_atom": 80, "cohesive_energy_eV_per_atom": 4.71, "band_gap_eV": 0.0, "states_at_fermi_level_per_eV_per_atom": 0.35, "unenhanced_sommerfeld_coefficient_mJ_per_K2_per_mol_of_atoms": 0.84, "density_g_per_cm3": 6.29, "volume_Å3_per_atom": 12.96, "magnetic_order": "ferromagnetic", "kind_of_order_is_decided_in_this_method": true, "net_moment_μB_per_formula_unit": 0.96, "formation_energy_with_spin_orbit_eV_per_atom": -1.602, "band_gap_with_spin_orbit_eV": 0.0, "states_at_fermi_level_with_spin_orbit_per_eV_per_atom": 0.43, "dimensions_of_bonding": 3, "is_polar": false, "nearest_neighbours_Å": {"P–O": 1.52, "Pt–O": 1.98, "Tl–O": 2.85}, "neighbours": {"Tl": "12 O (6 at 2.85 and 6 at 3.29 Å)", "Pt": "6 O at 1.98 Å [PtO₆ octahedron]", "P": "4 O (1 at 1.52 and 3 at 1.55 Å)", "O1": "1 P at 1.52 Å and 3 Tl at 2.85 Å", "O2": "1 P at 1.55 Å, 1 Pt at 1.98 Å (P–O–Pt 130°) and 1 Tl at 3.29 Å"}, "shortest_distances_of_other_pairs_Å": {"Tl–P": 3.59}, "lowest_mixture_of_other_formulas": [{"formula": "Tl2P2O7", "space_group": "P-1", "share_of_atoms": 0.458, "formation_energy_eV_per_atom": -1.898, "structure_is_from": "OQMD"}, {"formula": "PtP2O7", "space_group": "P2_1/c", "share_of_atoms": 0.417, "formation_energy_eV_per_atom": -1.771, "structure_is_from": "the Materials Project"}, {"formula": "PtO2", "space_group": "Pnnm", "share_of_atoms": 0.125, "formation_energy_eV_per_atom": -0.625, "structure_is_from": "the Materials Project"}], "energy_above_that_mixture_meV_per_atom": 80}, "notes_on_the_results": {"notes": ["DFT reaches this structure both by itself and after a learned potential has taken the relaxation's first steps. No distortion of lower symmetry was looked for, except any that an order of spins or orbitals brings, so the crystal may be unstable against one.", "Through its 12 O, Tl shares edges with 6 Tl and 6 P, and corners with 6 Pt. Through its 6 O, Pt shares corners with 6 Tl and 6 P. Through its 4 O, P shares edges with 3 Tl, and corners with 3 Pt.", "Its Fermi level lies about 0.4 eV below a gap of about 2.3 eV, with 1 hole between them for every 12 atoms."]}, "run_times": {"relaxation_and_ground_state": ["The learned potential PET-MAD, first guess at the structure, which DFT may not use (12 atoms): 16 s on 4 vCPUs (AMD EPYC).", "r²SCAN single point, 7 runs (12 atoms): from 5 s (108 k-points, light settings) to 20 s (108 k-points, spin-polarised, light settings) on 4 vCPUs (Intel Xeon), summing to 93 s.", "r²SCAN single point, 6 runs (24 atoms, spin-polarised, light settings): from 7 s (98 k-points) to 22 s (100 k-points) on 16 vCPUs, summing to 80 s.", "r²SCAN relaxation, 6 runs (12 atoms): from 6 s (648 k-points, 2 steps) to 25 s (256 k-points, spin-polarised, 7 steps) on 16 vCPUs, summing to 83 s.", "r²SCAN single point with band energies, 2 runs (12 atoms, 578 k-points, spin-polarised): 20 s (bands at 30 k-points) and 34 s (bands at 244 k-points) on 16 vCPUs (Intel Xeon).", "r²SCAN single point with density of states (12 atoms, 108 k-points, 864-point k-mesh for the density of states, spin-polarised): 10 s on 16 vCPUs (Intel Xeon).", "r²SCAN+SOC single point with density of states (12 atoms, 108 k-points, 864-point k-mesh for the density of states): 41 s on 16 vCPUs (Intel Xeon).", "Together these used 79 vCPU-minutes."]}}